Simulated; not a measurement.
{"formula": "CoAs3", "space_group": "Im-3", "property": "the gap and the moments in HISS, a hybrid with two range separations", "method": {"name": "a middle-range hybrid, starting from the crystal as relaxed in r²SCAN", "program": "dft", "run_in": "HISS", "in_general": "HISS has exact exchange only at middle range (Lucero et al., 2012). Spin–orbit coupling and zero-point motion are left out. Allowing for those, in our tests it usually beat HSE06 in main-group semiconductors above 1.5 eV (tetrahedral ones mostly within 0.3), copper and silver halides, and wide-gap ionic crystals, though there it stays too narrow. Narrower gaps were too wide, and transition-metal oxides' by up to 3 eV. The DFT code gives the levels and the moments, and our own scripts find the band edges among them.", "caveats": ["If this gap lies between the filled and the empty d levels of Co, a hybrid may overstate it, since in pyrite HSE06 sets such levels over 1 eV farther apart than GW does (Zhang and Jiang, 2021, Front. Chem. 9, 747972).", "The authors of HISS fitted its three parameters partly to the band gaps of a small set of solids, and this crystal may have been among them."]}, "notes": ["The DFT code calculated the crystal as relaxed in r²SCAN, with no atom moved, in HISS, which has exact exchange only at middle range, on PBE: at most 36%, where two electrons are 0.8 Å apart, and none where they meet or are far apart."], "structure": {"cell": {"a": 8.201}, "sites": [["Co", "8c", 0.25, 0.25, 0.25], ["As", "24g", 0, 0.1507, 0.3418]], "relaxed_in": "r²SCAN", "starting_structure": "a measured one from the Crystallography Open Database"}, "values": {"band_gap_by_HISS_in_eV": 0.71, "excess_of_the_least_direct_gap_over_the_band_gap_by_HISS_in_eV": 0.28}, "notes_on_the_results": {"notes": ["Band gap (HISS): 0.71 eV, indirect, from Γ to P. The least direct gap is 0.99 eV, at Γ. If this gap lies between the filled and the empty d levels of Co, a hybrid may overstate it, since in pyrite HSE06 sets such levels over 1 eV farther apart than GW does (Zhang and Jiang, 2021, Front. Chem. 9, 747972). r²SCAN's own gap is 0.18 eV, and direct."]}, "run_times": {"this_calculation": ["HISS single point with band energies, 2 runs (16 atoms, 4×4×4 k-mesh): 61 s (bands at 1 k-point) and 78 s (bands at 2 k-points) on 16 vCPUs (AMD EPYC)."]}}